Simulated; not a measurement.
{"formula": "Sc6Ni2In", "space_group": "Immm", "property": "orbital make-up of the electronic states", "method": {"name": "r²SCAN, with Löwdin's projections of the states", "program": "our DFT code", "known_error": "In our tests on 61 crystals, our DFT code and VASP agreed within 0.05 eV on a centre and 1 point on a share nine times in ten, but another choice of orbitals often changes a share by 10 to 60% of itself, and typically moves a centre by 0.1 eV, or by 0.3 for an early metal's d and 0.7 for a metal's p."}, "notes": ["Our DFT code projects the states on free atoms' orbitals, made orthogonal by Löwdin's method, and our own script averages over energy, so counts and shares are approximate.", "A shell's centre is the mean energy of the middle 80% of its filled states, over all its element's atoms, and its marks are the means around their 10% and 90% points. Its count includes its share of the bonds, so a formally empty shell has one too.", "Energies are from the Fermi level, and states are counted down to −12 eV, or −17 for Sc 3d, In 5s and In 5p. A shell may have gaps between its marks, so its centre is a mean and needn't be a level. Weight in a distant band can pull a mark far out, and the centre too.", "Densities of states are of both spins, and are converged to about 5%, except beside narrow peaks and in dips. Those at the Fermi level are averaged over about 0.1 eV, so beside a steep edge they take in its tail.", "The rest of the states lies in shells that aren't named, such as most elements' outer s, or in no orbital, as between the atoms. Most metals' empty p shells aren't projected on, so their neighbours' counts and shares take in part of that weight.", "The d shell of Sc is wide enough to take in part of the neighbours' states, so its weight in the filled states and at the Fermi level can be too high.", "These states are calculated without spin–orbit coupling, which would split In 5p."], "values": {"filled_shells": {"Sc 3d": {"electrons_per_atom": 1.8, "centre_eV": -1.37, "lower_mark_eV": -3.3, "upper_mark_eV": -0.2}, "Ni 3d": {"electrons_per_atom": 8.9, "centre_eV": -2.27, "lower_mark_eV": -2.9, "upper_mark_eV": -1.4}, "In 5s": {"electrons_per_atom": 1.3, "centre_eV": -5.92, "lower_mark_eV": -6.9, "upper_mark_eV": -3.1}, "In 5p": {"electrons_per_atom": 3.0, "centre_eV": -1.97, "lower_mark_eV": -3.8, "upper_mark_eV": -0.6}}, "states_at_the_fermi_level_per_eV_per_atom": 0.94, "mean_states_per_eV_per_atom_in_ranges_from_the_fermi_level": {"−1.5 to 0 eV": 0.83, "−0.3 to 0 eV": 1.07, "0 to 0.3 eV": 0.69, "0 to 1.5 eV": 1.23}, "shares_at_the_fermi_level_percent": {"Sc 3d": 72, "Ni 3d": 8, "In 5p": 2, "the rest": 18}, "states_at_the_fermi_level_per_eV_per_atom_of_its_element": {"Sc 3d": 1.01, "Ni 3d": 0.33, "In 5s": 0.012, "In 5p": 0.2}}, "structure": {"cell": {"a": 8.82, "b": 8.947, "c": 9.347}, "sites": [["Sc", "8l", 0, 0.2862, 0.2324], ["Sc", "8m", 0.2018, 0, 0.1764], ["Sc", "8n", 0.2912, 0.3129, 0], ["Ni", "4g", 0, 0.1436, 0], ["Ni", "4i", 0, 0, 0.3719], ["In", "2b", 0, 0.5, 0.5], ["In", "2d", 0.5, 0, 0.5]], "relaxed_in": "r²SCAN", "starting_structure": "a calculated one from the Alexandria database"}, "ground_state": {"method": "r²SCAN", "program": "our DFT code", "energy_above_hull_meV_per_atom": 3, "magnetic_order": "none"}, "notes_on_the_results": {"notes": ["Within 1.5 eV of the Fermi level the density of states, per eV and atom and averaged over about 0.1 eV, is highest (1.99) at +0.95 eV. Within 1.5 eV of the Fermi level it is lowest (0.46) at −1.25 eV."]}, "run_times": {"this_property": ["Our DFT code, r²SCAN single point with density of states (18 atoms, 6×6×6 k-mesh, 11×11×11 k-mesh for the density of states): 82 s on 16 vCPUs (AMD EPYC)."]}}